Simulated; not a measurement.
{"formula": "Pd4PtAgAu2", "space_group": "P4/mmm", "property": "relaxed structure and formation energy", "method": {"name": "r²SCAN", "program": "dft", "known_error": "On alloys and other crystals with few anions or none in our tests, it missed measured formation enthalpies by 0.05 eV per atom and volumes by 1.5% on average. Its competing phases and elements may have used any of our builds. Put on one zero, their energies agreed within 0.13 meV per atom in nine of ten, but about one magnetic run in fifty ended in another state."}, "notes": ["A learned potential took the relaxation's first steps, and DFT finished it. No distortion of lower symmetry was looked for, except any that an order of spins or orbitals brings, so the crystal may be unstable against one.", "The values with spin–orbit coupling rest on a further run, with no atom moved and the spins started along c. All the others leave it out.", "The hull is built from a list of measured and predicted phases of these elements, in the same method. Most of those were relaxed by a learned potential and then loosely by DFT, which in a few left the potential's cell as it was.", "In our tests the cohesive energies of 22 transition metals missed by 0.4 eV per atom on average, and a compound carries its elements' errors in proportion.", "The states at the Fermi level are averaged over about 0.1 eV.", "A label such as Au1 counts that element's sites, in the structure's order.", "The formation energy is relative to fcc Pd (ferromagnetic in r²SCAN, unlike the real metal; the moments lower that metal by about 10 meV per Pd atom), fcc Pt, fcc Ag and fcc Au.", "Our list of phases has no other structure of this formula, so none was compared."], "caution": "Some of these results are doubtful; see the notes after them.", "structure": {"cell": {"a": 4, "c": 7.918}, "sites": [["Pd", "4i", 0, 0.5, 0.2464], ["Pt", "1a", 0, 0, 0], ["Ag", "1d", 0.5, 0.5, 0.5], ["Au", "1b", 0, 0, 0.5], ["Au", "1c", 0.5, 0.5, 0]], "relaxed_in": "r²SCAN", "before_relaxation": {"source": "a calculated one from the Alexandria database", "space_group": "P4/mmm", "cell": {"a": 4.04, "c": 7.995}, "sites": [["Pd", "4i", 0, 0.5, 0.2458], ["Pt", "1a", 0, 0, 0], ["Ag", "1d", 0.5, 0.5, 0.5], ["Au", "1b", 0, 0, 0.5], ["Au", "1c", 0.5, 0.5, 0]]}}, "values": {"formation_energy_eV_per_atom": -0.062, "energy_above_hull_meV_per_atom": 28, "cohesive_energy_eV_per_atom": 4.04, "band_gap_eV": 0.0, "states_at_fermi_level_per_eV_per_atom": 0.82, "unenhanced_sommerfeld_coefficient_mJ_per_K2_per_mol_of_atoms": 1.94, "density_g_per_cm3": 14.71, "volume_Å3_per_atom": 15.84, "magnetic_order": "antiferromagnetic", "kind_of_order_is_decided_in_this_method": false, "net_moment_μB_per_formula_unit": 0.0, "formation_energy_with_spin_orbit_eV_per_atom": -0.07, "band_gap_with_spin_orbit_eV": 0.0, "states_at_fermi_level_with_spin_orbit_per_eV_per_atom": 1.0, "dimensions_of_bonding": 3, "is_polar": false, "nearest_neighbours_Å": {"Pd–Au": 2.79, "Pd–Pt": 2.79, "Ag–Au": 2.83}, "neighbours": {"Pd": "2 Pt at 2.79 Å, 4 Au (2 at 2.79 and 2 at 2.83 Å), 4 Pd at 2.83 Å and 2 Ag at 2.83 Å [cuboctahedron]", "Pt": "8 Pd at 2.79 Å and 4 Au at 2.83 Å [cuboctahedron]", "Ag": "4 Au at 2.83 Å and 8 Pd at 2.83 Å [cuboctahedron]", "Au1": "4 Ag at 2.83 Å and 8 Pd at 2.83 Å [cuboctahedron]", "Au2": "8 Pd at 2.79 Å and 4 Pt at 2.83 Å [cuboctahedron]"}, "lowest_mixture_of_other_formulas": [{"formula": "Pd2AgAu", "space_group": "Imma", "share_of_atoms": 0.5, "formation_energy_eV_per_atom": -0.104, "structure_is_by_analogy": true}, {"formula": "PdAu", "space_group": "I4_1/amd", "share_of_atoms": 0.25, "formation_energy_eV_per_atom": -0.111, "structure_is_from": "our own calculations"}, {"formula": "PdPt", "space_group": "R-3m", "share_of_atoms": 0.25, "formation_energy_eV_per_atom": -0.04, "structure_is_from": "the Materials Project"}], "energy_above_that_mixture_meV_per_atom": 28}, "notes_on_the_results": {"notes": ["The magnetic order is undecided, since the lowest states are too close to rank with confidence. DFT often gives a metal weak moments that the real one lacks, so this one's may not be real.", "Spin–orbit coupling's change in the states at the Fermi level is so large that it may come from a sharp peak in the density of states, and is then unreliable.", "The moments vanish in a run with spin–orbit coupling, so the magnetic order that is given may exist only without it."]}, "run_times": {"relaxation_and_ground_state": ["The learned potential PET-MAD, first guess at the structure, which DFT may not use (8 atoms): 12 s on 4 vCPUs (AMD EPYC).", "r²SCAN single point, 14 runs (8 atoms): from 9 s (64 k-points, spin-polarised) to 42 s (720 k-points, spin-polarised) on 4 vCPUs (AMD EPYC), summing to 5.7 min.", "r²SCAN single point, 7 runs (16 atoms, spin-polarised): from 11 s (196 k-points, light settings) to 44 s (150 k-points, light settings) on 16 vCPUs (AMD EPYC), summing to 3.6 min.", "r²SCAN relaxation, 3 runs (8 atoms, spin-polarised, 5 steps): from 13 s (294 k-points) to 22 s (720 k-points) on 16 vCPUs (AMD EPYC), summing to 49 s.", "r²SCAN single point with band energies (16 atoms, 392 k-points, bands at 103 k-points, spin-polarised): 52 s on 16 vCPUs (AMD EPYC).", "r²SCAN single point with density of states (16 atoms, 98 k-points, 784-point k-mesh for the density of states, spin-polarised): 26 s on 16 vCPUs (AMD EPYC).", "r²SCAN+SOC single point with density of states, 2 runs (16 atoms, 98 k-points, 784-point k-mesh for the density of states): 84 to 90 s each on 16 vCPUs (AMD EPYC).", "r²SCAN+SOC single point with density of states (16 atoms, 98 k-points, 784-point k-mesh for the density of states): 20 min on 16 vCPUs (AMD EPYC).", "Together these used 7.9 vCPU-hours."]}}